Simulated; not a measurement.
{"formula": "CaPdSeO6", "space_group": "P312", "property": "spin–orbit splittings at the band edges", "method": {"name": "r²SCAN with spin–orbit coupling", "program": "dft", "known_error": "In our tests on 11 semiconductors with no atom heavier than tellurium, r²SCAN's split-off energies were typically 5% under the measured ones (in Carrier and Wei, arXiv:cond-mat/0403409), while its gaps are usually too narrow, and its spin splittings have had only one test against measurement (Sakano et al., arXiv:1205.3005)."}, "notes": ["The bands, and so the gap, were made self-consistent with spin–orbit coupling, with no atom moved.", "Coordinates of k are in the reciprocal axes of the conventional cell.", "The remaining notes are on the crystal's structure and ground state.", "In our tests on compounds of Rh, Ir, Pd, Pt or Au with oxygen or a halogen, the gap in r²SCAN was typically 30 to 50% narrower than HSE06's, which may itself be too wide."], "values": {"r²SCAN_gap_without_the_coupling_eV": 2.13, "r²SCAN_gap_with_the_coupling_eV": 2.09, "valence_top_at": "near k = (0.33, 0.33, 0.04)", "conduction_bottom_at": "near k = (0.67, −0.33, 0.21)", "valence_spin_splitting_meV": 71, "conduction_spin_splitting_meV": 18}, "structure": {"cell": {"a": 4.998, "c": 5.026}, "sites": [["Ca", "1a", 0, 0, 0], ["Pd", "1d", "1/3", "2/3", 0.5], ["Se", "1f", "2/3", "1/3", 0.5], ["O", "6l", 0.3812, 0.0272, 0.7058]], "relaxed_in": "r²SCAN", "starting_structure": "a calculated one from the Alexandria database"}, "ground_state": {"method": "r²SCAN", "program": "dft", "energy_above_hull_meV_per_atom": 60, "magnetic_order": "none"}, "notes_on_the_results": {"notes": ["Without the coupling, neither edge is a threefold level that lies clear of the other bands, so no split-off energy is given.", "Spins at the valence edge: the band's two branches lie 71 meV apart, with their spins along [0 0 1]. The edge is a valley away from the k-points at which time reversal makes them meet, so it has no linear coefficient. Of such points the band comes nearest to the edge at M, 81 meV lower, near which its branches part by 2αk, with α of 0.15 eV Å roughly along [0 1 0] and next to nothing across it.", "Spins at the conduction edge: the band's two branches lie 18 meV apart, with their spins along [0 0 1]. The edge is a valley away from the k-points at which time reversal makes them meet, so it has no linear coefficient. Of such points the band comes nearest to the edge at L, 138 meV higher, near which its branches part by 2αk, with α of 0.08 eV Å roughly along [0 3 −1] and next to nothing across it."]}, "run_times": {"this_property": ["r²SCAN+SOC single point with band energies (9 atoms, 96 k-points, with a search for the band edges over many further k-points): 16 s on 16 vCPUs (AMD EPYC)."]}}